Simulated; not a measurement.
{"formula": "K4SnSe4", "space_group": "Pnma", "property": "Bader charges", "method": {"name": "r²SCAN+rVV10, with Bader's analysis of the density", "program": "our DFT code", "known_error": "In our tests on over 100 crystals, our DFT code's and VASP's mean charges of an element differed by 0.01 e in the median, and by about 0.3 e at most, in perchlorates, where our DFT code's match a calculation with all the electrons."}, "notes": ["Sites are numbered by element in the order of the structure's list, and are given only where an element's atoms differ by 0.05 e or more.", "A Bader charge is not an oxidation state: in a salt it's usually smaller, and in an alloy it also counts how the atoms share the space.", "Our own script averages the atoms' charges, and gives any maximum of the density on a bond between two like atoms of a non-metal or metalloid to those atoms.", "The values leave out spin–orbit coupling.", "The remaining notes are on the crystal's structure and ground state.", "The gap in r²SCAN+rVV10 is typically 20 to 30% too narrow, by our tests."], "caution": "The crystal's structure or ground state is in some doubt; see the notes after the results.", "structure": {"cell": {"a": 14.338, "b": 10.193, "c": 8.368}, "sites": [["K", "4a", 0, 0, 0], ["K", "4c", 0.0791, 0.25, 0.4903], ["K", "8d", 0.2238, 0.5492, 0.342], ["Sn", "4c", 0.3339, 0.25, 0.2398], ["Se", "4c", 0.17, 0.25, 0.1194], ["Se", "4c", 0.3245, 0.25, 0.5439], ["Se", "8d", 0.0826, 0.5475, 0.6469]], "relaxed_in": "r²SCAN+rVV10", "starting_structure": "a calculated one from the Materials Project"}, "values": {"mean_charges_e": {"K": 0.81, "Sn": 1.21, "Se": -1.12}, "charges_of_unlike_sites_e": {"Se1": -1.14, "Se2": -1.16, "Se3": -1.08}, "mean_basin_volumes_Å3": {"K": 23.3, "Sn": 20.3, "Se": 45.9}}, "ground_state": {"method": "r²SCAN+rVV10", "program": "our DFT code", "energy_above_hull_meV_per_atom": 0, "magnetic_order": "none"}, "notes_on_the_results": {"notes": ["The basins leave out 3% of the cell, where the density is under 0.001 electrons per bohr³.", "The remaining notes are on the crystal's structure and ground state.", "Learned potentials relaxed some other structures of this formula and put them higher, and DFT didn't calculate them, so one may still be lower."]}, "run_times": {"this_property": ["Our DFT code, r²SCAN+rVV10 single point with Bader charges (36 atoms, 36 k-points): 51 s on 16 vCPUs (AMD EPYC)."]}}